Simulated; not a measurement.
{"formula": "RuVSe4", "space_group": "P1", "property": "electric field gradients and quadrupole couplings", "method": {"name": "r²SCAN+rVV10", "program": "dft", "known_error": "In our tests on 74 crystals, 83 quadrupole couplings of various elements lay typically 10% from the measured ones, and within 25% four times in five, though small ones can be far off."}, "notes": ["The gradients are for atoms at rest. Vzz is the tensor's principal value of largest size. A coupling is the size of eQVzz/h, for the isotope's tabulated quadrupole moment Q (Stone, IAEA, INDC(NDS)-0833, 2021). A site's number counts its element's sites in the structure's order."], "caution": "Some of these results are doubtful; see the notes after them.", "structure": {"cell": {"a": 5.867, "b": 6.633, "c": 6.88, "alpha": 104.23, "beta": 110.77, "gamma": 90.05}, "sites": [["Ru", "1a", 0, 0, 0], ["Ru", "1a", 0.0008, 0.5652, 0.0039], ["V", "1a", 0.4036, 0.2864, 0.0184], ["V", "1a", 0.4043, 0.7865, 0.018], ["Se", "1a", 0.0108, 0.2194, 0.7494], ["Se", "1a", 0.023, 0.7068, 0.7169], ["Se", "1a", 0.4109, 0.1045, 0.2868], ["Se", "1a", 0.4131, 0.606, 0.2882], ["Se", "1a", 0.5398, 0.9761, 0.7996], ["Se", "1a", 0.5416, 0.4862, 0.8012], ["Se", "1a", 0.8735, 0.8453, 0.2394], ["Se", "1a", 0.8816, 0.3324, 0.2032]], "relaxed_in": "r²SCAN+rVV10", "starting_structure": "a calculated one from the Alexandria database"}, "values": {"sites": {"Ru1": {"Vzz_1e21_V_per_m2": -6.89, "asymmetry": 0.45, "isotope": "101Ru", "quadrupole_coupling_size_MHz": 76.6, "highest_NQR_line_MHz": 22.1}, "Ru2": {"Vzz_1e21_V_per_m2": -7.18, "asymmetry": 0.43, "isotope": "101Ru", "quadrupole_coupling_size_MHz": 79.9, "highest_NQR_line_MHz": 23.2}, "V1": {"Vzz_1e21_V_per_m2": -5.04, "asymmetry": 0.4, "Vzz_axis": "at 23° to its shortest bond (to Se)", "isotope": "51V", "quadrupole_coupling_size_MHz": 6.34, "highest_NQR_line_MHz": 1.34}, "V2": {"Vzz_1e21_V_per_m2": 4.6, "asymmetry": 0.54, "Vzz_axis": "along b", "isotope": "51V", "quadrupole_coupling_size_MHz": 5.79, "highest_NQR_line_MHz": 1.2}, "Se1": {"Vzz_1e21_V_per_m2": -21.3, "asymmetry": 0.27}, "Se2": {"Vzz_1e21_V_per_m2": 20.4, "asymmetry": 0.85}, "Se3": {"Vzz_1e21_V_per_m2": 13.5, "asymmetry": 0.69}, "Se4": {"Vzz_1e21_V_per_m2": 12.6, "asymmetry": 0.7}, "Se5": {"Vzz_1e21_V_per_m2": -11.4, "asymmetry": 0.45}, "Se6": {"Vzz_1e21_V_per_m2": -11.6, "asymmetry": 0.46}, "Se7": {"Vzz_1e21_V_per_m2": 22.3, "asymmetry": 0.85}, "Se8": {"Vzz_1e21_V_per_m2": -14.7, "asymmetry": 0.59}}}, "ground_state": {"method": "r²SCAN+rVV10", "program": "dft", "energy_above_hull_meV_per_atom": 46, "magnetic_order": "none"}, "notes_on_the_results": {"notes": ["By Löwdin's projections, V1's d orbitals hold 3.83 electrons, and dxy + dx²−y² − (dxz + dyz)/2 − dz² is −0.25, with z along the axis of Vzz; V2's d orbitals hold 3.87 electrons, and dxy + dx²−y² − (dxz + dyz)/2 − dz² is +0.27, with z along the axis of Vzz. These counts move charge from anions to cations, so they compare only between sites with like neighbours, and to about 0.03 electron. A positive imbalance makes Vzz more positive, but uneven p orbitals, which aren't counted, often outweigh it.", "At Ru1, Ru2, Se1, Se2, Se3, Se4, Se5, Se6, Se7 and Se8, a coarser mesh of k-points may change the gradient by up to a quarter, or by 0.04 × 10²¹ V/m² where it is small.", "Where the asymmetry is near 1, Vzz's sign and axis say little.", "The remaining notes are on the crystal's structure and ground state.", "The crystal's relaxation began in space group Cm with 6 atoms in the primitive cell, and didn't keep that symmetry."]}, "run_times": {"this_property": ["r²SCAN+rVV10 single point with electric field gradients (12 atoms, 810 k-points): 3.9 min on 16 vCPUs (Intel Xeon).", "r²SCAN+rVV10 single point with electric field gradients (12 atoms, 392 k-points): 9.2 min on 4 vCPUs (Intel Xeon).", "r²SCAN+rVV10 single point (12 atoms, 392 k-points): 10 min on 4 vCPUs (Intel Xeon).", "Together these used 2.3 vCPU-hours."]}}